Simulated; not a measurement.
{"formula": "Hf2AgZn6", "space_group": "P6/mmm", "property": "orbital make-up of the electronic states", "method": {"name": "r²SCAN, with Löwdin's projections of the states", "program": "our DFT code", "known_error": "In our tests on 61 crystals, our DFT code and VASP agreed within 0.05 eV on a centre and 1 point on a share nine times in ten, but another choice of orbitals often changes a share by 10 to 60% of itself, and typically moves a centre by 0.1 eV, or by 0.3 for an early metal's d and 0.7 for a metal's p."}, "notes": ["Our DFT code projects the states on free atoms' orbitals, made orthogonal by Löwdin's method, and our own script averages over energy, so counts and shares are approximate.", "A shell's centre is the mean energy of the middle 80% of its filled states, over all its element's atoms, and its marks are the means around their 10% and 90% points. Its count includes its share of the bonds, so a formally empty shell has one too.", "In our tests against measurement (in arXiv:1505.05245 and arXiv:2007.11150), r²SCAN put the d states of Zn and Cd 1.6 to 3.2 eV too high.", "Energies are from the Fermi level, and states are counted down to −12 eV, or −17 for Hf 5d and Zn 3d. A shell may have gaps between its marks, so its centre is a mean and needn't be a level. Weight in a distant band can pull a mark far out, and the centre too.", "Densities of states are of both spins, and are converged to about 5%, except beside narrow peaks and in dips. Those at the Fermi level are averaged over about 0.1 eV, so beside a steep edge they take in its tail.", "The rest of the states lies in shells that aren't named, such as most elements' outer s, or in no orbital, as between the atoms. Most metals' empty p shells aren't projected on, so their neighbours' counts and shares take in part of that weight.", "These states are calculated without spin–orbit coupling, which would split Hf 5d."], "structure": {"cell": {"a": 7.499, "c": 2.991}, "sites": [["Hf", "2c", "1/3", "2/3", 0], ["Ag", "1a", 0, 0, 0], ["Zn", "6k", 0.3314, 0, 0.5]], "relaxed_in": "r²SCAN", "starting_structure": "a calculated one from the Alexandria database"}, "values": {"filled_shells": {"Hf 5d": {"electrons_per_atom": 3.8, "centre_eV": -2.06, "lower_mark_eV": -6.1, "upper_mark_eV": -0.3}, "Ag 4d": {"electrons_per_atom": 9.9, "centre_eV": -5.02, "lower_mark_eV": -6.2, "upper_mark_eV": -4.1}, "Zn 3d": {"electrons_per_atom": 9.9, "centre_eV": -7.47, "lower_mark_eV": -8.0, "upper_mark_eV": -6.9}}, "states_at_the_fermi_level_per_eV_per_atom": 0.47, "mean_states_per_eV_per_atom_in_ranges_from_the_fermi_level": {"−1.5 to 0 eV": 0.49, "−0.3 to 0 eV": 0.51, "0 to 0.3 eV": 0.48, "0 to 1.5 eV": 0.31}, "shares_at_the_fermi_level_percent": {"Hf 5d": 62, "Zn 3d": 2, "Ag 4d": 1, "the rest": 35}, "states_at_the_fermi_level_per_eV_per_atom_of_its_element": {"Hf 5d": 1.31, "Ag 4d": 0.036, "Zn 3d": 0.016}}, "ground_state": {"method": "r²SCAN", "program": "our DFT code", "energy_above_hull_meV_per_atom": 43, "magnetic_order": "none"}, "notes_on_the_results": {"notes": ["Within 1.5 eV of the Fermi level the density of states, per eV and atom and averaged over about 0.1 eV, is highest (0.55) at −0.25 eV. It stays above half of that from −2.53 to +0.47 eV, which reaches beyond those 1.5 eV. Within 1.5 eV of the Fermi level it is lowest (0.24) at +1.30 eV."]}, "run_times": {"this_property": ["Our DFT code, r²SCAN single point with density of states (9 atoms, 432 k-points, 2,200-point k-mesh for the density of states): 18 s on 16 vCPUs (AMD EPYC)."]}}